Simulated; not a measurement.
{"material": "an amorphous solid of 15.0% As, 10.0% Si, 75.0% Te by atoms", "nominal_atomic_percent": {"As": 15.0, "Si": 10.0, "Te": 75.0}, "how_its_cells_were_made": "A learned potential (a NEP) cooled 6 melts of about 100 atoms (starting temperature 1200 K) at 0.7 K/ps, under 0.3 GPa, and another, PET-MAD, annealed them. VASP, in r²SCAN+rVV10 without spin, then relaxed each glass's atoms and volume at 0 K. The melts were cooled under a load, which was chosen to bring six trial glasses near their measured densities. So fast a quench leaves more disorder than a real glass has, and the composition may really crystallise or unmix.", "cell": "Number 5 of 6. One cell's values scatter about the glass's.", "atoms_in_the_cell": {"As": 14, "Si": 10, "Te": 73}, "structure": {"method": "A learned potential's quench, last relaxed in r²SCAN+rVV10 by our DFT code.", "cubic_cell_side_angstrom": 15.061, "positions_angstrom": {"As": [[13.71, 3.73, 0.05], [14.37, 13.56, 0.56], [13.15, 4.26, 2.44], [3.35, 11.62, 14.24], [5.24, 11.34, 0.81], [8.15, 12.11, 11.34], [4.68, 11.02, 12.22], [13.97, 11.19, 14.98], [11.46, 4.54, 14.42], [12.45, 11.04, 1.91], [12.23, 13.61, 1.76], [9.07, 6.34, 1.44], [14.78, 7.32, 8.19], [0.76, 13.01, 2.51]], "Si": [[6.31, 7.24, 12.6], [7.53, 12.17, 9.0], [13.37, 13.1, 5.16], [6.16, 12.86, 12.44], [10.36, 1.72, 6.92], [12.05, 11.69, 13.64], [4.44, 12.76, 2.58], [9.46, 2.95, 3.17], [4.42, 4.94, 10.2], [10.22, 8.33, 2.11]], "Te": [[13.45, 0.37, 10.06], [9.38, 10.83, 7.96], [11.75, 2.04, 2.51], [7.48, 12.45, 5.13], [2.83, 14.57, 1.86], [13.19, 4.67, 10.4], [2.1, 13.91, 10.87], [9.24, 8.5, 10.39], [10.68, 9.58, 13.48], [5.08, 7.34, 5.63], [7.1, 9.07, 6.95], [9.49, 14.35, 11.23], [10.52, 14.28, 7.55], [6.62, 9.6, 13.36], [3.41, 8.74, 3.13], [3.14, 3.88, 6.68], [14.86, 5.91, 14.19], [4.92, 3.68, 12.32], [12.6, 2.3, 5.95], [10.87, 13.47, 4.93], [5.65, 2.23, 1.14], [6.64, 13.36, 14.88], [4.5, 14.14, 8.42], [2.21, 5.41, 0.65], [9.45, 5.37, 3.84], [1.4, 11.97, 7.4], [2.12, 1.85, 9.82], [7.64, 1.12, 12.25], [3.4, 11.3, 4.39], [0.77, 7.97, 5.84], [2.0, 2.61, 12.58], [12.68, 12.06, 11.22], [7.33, 14.47, 7.87], [10.81, 2.49, 12.98], [11.17, 5.2, 8.55], [12.68, 7.96, 1.78], [8.66, 6.43, 12.2], [13.45, 1.48, 12.55], [9.28, 10.36, 0.9], [8.49, 2.11, 1.02], [6.62, 7.24, 1.67], [3.13, 7.86, 7.47], [7.5, 10.24, 3.39], [12.22, 6.26, 12.5], [8.39, 6.9, 8.3], [1.93, 4.75, 9.92], [13.64, 9.4, 11.38], [13.9, 12.91, 7.63], [1.22, 9.07, 1.39], [14.82, 14.85, 4.08], [2.84, 14.02, 6.08], [1.34, 5.79, 3.44], [1.41, 14.94, 13.27], [2.53, 9.15, 14.08], [8.47, 1.82, 5.21], [10.82, 13.68, 14.64], [12.7, 7.64, 4.87], [5.18, 14.97, 11.48], [5.33, 11.07, 8.33], [2.3, 2.67, 0.57], [5.64, 5.7, 14.51], [6.33, 14.25, 3.42], [9.66, 2.83, 9.04], [14.03, 10.91, 4.04], [10.03, 9.05, 4.53], [4.79, 7.42, 10.6], [3.91, 2.15, 4.74], [5.31, 4.05, 3.15], [0.26, 3.32, 3.65], [12.38, 8.17, 7.74], [0.74, 9.31, 9.69], [5.53, 3.93, 8.17], [14.36, 2.3, 8.2]]}}, "density": {"method": "The volume that VASP's r²SCAN+rVV10 gave after the learned potential's quench.", "known_error": "It was about 4% under the measured density in 32 chalcogenide glasses and films.", "g_per_cm3": 5.17}, "thermal_conductivity": {"method": "Calculated by the harmonic theory of Allen and Feldman, in r²SCAN+rVV10 without spin, by our plane-wave PAW DFT code. That relaxed the cell's atoms again at its volume, to 0.003 eV/Å, and found its force constants by perturbation theory, at 300 eV and Γ. They were interpolated to 4×4×4 wavevectors. The long-ranged forces of the Born charges are left out in this cell, where the filled and empty levels at that k-point, which may be a defect's, lie within 0.5 eV, and the levels there are smeared by 0.05 eV. A mode's diffusivity sums its couplings to the others by the heat flux, and we gave that sum's delta function a Gaussian's standard deviation of 0.29 meV, which is four spacings of the lower half of the modes. The modes have Bose–Einstein statistics, and the structure is frozen at every temperature. Anharmonicity, the long free paths of sound waves, any electrons' heat and a film's interfaces are left out.", "known_error": "It usually reads low, and it failed its check on changes. For about 35 chalcogenide glasses and films at room temperature, it gave a median of about 0.75 of the measured value, and 0.6 to 1.15 for eight in ten. Most bulk selenides read about 0.7, as did Ge₂Sb₂Te₅, the best-measured film, while one laboratory's films and two Te-rich glasses mostly read high. It followed the changes among bulk Ge–Ga–Se glasses, but among like tellurides it did worse than assuming none. Other temperatures are unchecked, and many such glasses soften or crystallise below 600 K.", "at_300_k_w_per_m_k": 0.124, "along_x_y_and_z_at_300_k_w_per_m_k": [0.125, 0.104, 0.143], "by_temperature_w_per_m_k": {"100 K": 0.118, "150 K": 0.122, "200 K": 0.123, "250 K": 0.124, "300 K": 0.124, "400 K": 0.124, "500 K": 0.125, "600 K": 0.125}}, "run_times": ["r²SCAN+rVV10 relaxation, perturbation theory and Allen–Feldman sums in our DFT code (97 atoms): 1,048 s on 16 vCPUs (AMD EPYC)."]}